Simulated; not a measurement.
{"formula": "GeSi", "space_group": "F-43m", "property": "point defect", "of": {"defect": "Zr on Ge's site"}, "method": {"name": "r²SCAN supercell at one k-point, searched from several starting structures in PBEsol, corrected for its size, and set against HSE06's band edges, with the energies of the states that are stable or nearly so from a larger supercell of 128 atoms", "program": "VASP 6.6.1, with our DFT code for the band edges and the permittivity, and pydefect 0.10.1 for the correction", "known_error": "Twenty-nine levels of Ti to Cu, nearly all in tetrahedral semiconductors, were 0.2 eV from measured ones on average, but both in gaps of over 3.5 eV were 0.8 too high; formation energies were 0.5 eV off for Schottky and Frenkel pairs, nearly all in halides, and a like calculation of neutral oxygen vacancies was 0.8 eV off; those tests had no larger supercell and no 4d or 5d guest."}, "notes": ["Where Zr has a partly filled d or f shell, its levels are less sure, since r²SCAN misplaces such a shell.", "Each charge's spin was chosen at a k-point that splits degenerate levels, and in PBEsol unless another came close there, so a higher one may be the true one. An electron that might trap itself beside it wasn't sought. Only the nearest neighbours are listed, so longer bonds may be left out."], "caution": "Some of these results are doubtful; see the notes after them.", "values": {"host_band_gap_eV": 1.1, "stable_charges": [0], "transition_levels": [], "formation_energy_with_fermi_level_at_valence_band_top_eV": {"+2": 4.5, "0": 4.0, "-1": 5.49, "-2": 6.69, "-3": 8.08}, "formation_energy_with_fermi_level_in_mid_gap_eV": 4.0, "growth_for_these_energies": {"favours_the_defect": "most", "chemical_potentials_from_elements_at_0_K_eV": {"Zr": -1.97, "Ge": 0.0}, "in_equilibrium_with": ["the phases into which the crystal would decompose, in its place", "elemental Ge", "elemental Si", "solid ZrSi₂ from the Materials Project"]}}, "structure": {"cell": {"a": 5.545}, "sites": [["Ge", "4a", 0, 0, 0], ["Si", "4c", 0.25, 0.25, 0.25]], "relaxed_in": "r²SCAN", "starting_structure": "a calculated one from the Materials Project"}, "ground_state": {"method": "r²SCAN", "program": "our DFT code", "energy_above_hull_meV_per_atom": 13, "magnetic_order": "none"}, "notes_on_the_results": {"notes": ["Charges from +2 to −4 were calculated, in a supercell of 54 atoms whose images lie 11.8 Å apart. There, at one mean-value k-point, away from Γ, VASP relaxed 30 defect structures with PBEsol, and then, with r²SCAN, the best at each charge that the defect held. A relaxation stops, often at its first step in the second functional, once it is predicted to gain under 4 meV more in the first or 8 meV in the second, and that gain is counted. One that runs out of steps may have up to 50 meV left. The size correction (after Kumagai and Oba) uses a static permittivity of 13.0.", "Aligned by the mean electrostatic potential, HSE06's valence-band top lies 0.20 eV below r²SCAN's, and its conduction-band bottom 0.13 eV above r²SCAN's, whose gap is 0.78 eV with the supercell's settings. Unless it is said below, a deep level stays put while those edges move, so its depth changes by that edge's shift.", "With r²SCAN, VASP also relaxed the states that are stable or nearly so in a larger supercell, of 128 atoms whose images lie 15.7 Å apart, and corrected them likewise. That changed their energies by +0.42 eV at +2, +0.14 eV at 0 and +0.13 eV at −1. The results include those changes, while the structures and any other state's energy are the first cell's. Counting from the valence-band top, the first cell alone gave no level in the gap. A still larger cell might move the formation energy by up to as much again, either way.", "The defect is neutral at every Fermi level, with no level in the gap. No positive state was found to be stable in the gap (though the crossing (+2/0) lies only 0.25 eV inside the valence band). No negative state was found to be stable in the gap (though the crossing (0/−1) lies only 0.39 eV inside the conduction band).", "At a charge of 0, it has 4 Si at 2.53 to 2.88 Å, where Ge had 4 Si at 2.40 Å, and lies 1.0 Å off the site.", "At a charge of −2 it or the atoms near it can rearrange, but the best such structure that was found misses being stable by 0.49 eV where it comes nearest: it has 3 Ge at 2.56 to 2.69 Å and 6 Si at 2.62 to 2.95 Å, where Ge had 4 Si at 2.40 Å (of which 1 Si is now 4.17 Å away), and lies 2.2 Å off the site, and one Si atom has moved 0.9 Å towards the defect's site.", "These energies put the crystal 13 meV per atom above its competing phases of other formulas, which is within the functional's error, so it is taken as level with them, which narrows the chemical potentials' range or fixes them.", "With the Fermi level at the valence-band top, the formation energy is 9.98 eV at a charge of −4. By these runs that charge is never stable, and in a larger cell the defect may not keep it.", "Another form of this crystal is 5 meV per atom lower, so this one may be unstable to a distortion that this supercell can't hold.", "The functionals r²SCAN and HSE06 agree that this defect stays neutral, with no donor or acceptor level. These results aren't independent: the hybrid starts from r²SCAN's structures and spins and tries no other charge, and r²SCAN takes HSE06's band edges. The defect wasn't calculated in DD-RSH-CAM.", "Across a series of dopants on Ge's site in this crystal, r²SCAN, HSE06 and DD-RSH-CAM mostly agree on the trend of the levels that all three give as values. Among 18 dopants, 131 pairs of those levels have the same charges and lie at least 5% of the gap apart in some functional, and all three put 125 of these pairs in the same order. That leaves out any level that one of them doesn't settle, on which they may agree less. On whether a dopant can turn positive, negative, both or neither anywhere in the gap, they agree for 22 of the 24 whose stable charges all three give.", "The remaining notes are on the crystal's structure and ground state.", "At its size, the gap in r²SCAN is typically 20 to 40% too narrow, by our tests, and can be under half the real one."]}, "run_times": {"this_property": ["Our DFT code, r²SCAN single point (2 atoms, 6×6×6 k-mesh): 2 s on 4 vCPUs (AMD EPYC 9R05).", "Our DFT code, HSE06 single point with band energies (2 atoms, 7×7×7 k-mesh, bands at 3 k-points): 6 s on 16 vCPUs (AMD EPYC).", "Our DFT code, r²SCAN single point with band energies (2 atoms, 432 k-points, bands at 4 k-points): 3 s on 4 vCPUs (Intel Xeon 6975P-C).", "Our DFT code, r²SCAN DFPT Γ-point phonons, permittivity and Born charges with their ground state (2 atoms, 7×7×7 k-mesh, 10×10×10 k-mesh for the density and further k-points of its own for the field's response): 12 s on 4 vCPUs (Intel Xeon 6975P-C).", "pydefect, finite-size charge corrections, 35 runs: 2 to 4 s each on 4 vCPUs, summing to 83 s.", "Its runs, timed or not, include those on the perfect crystal, and any on an element, but not those behind its hull of competing phases."]}}